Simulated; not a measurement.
{"formula": "BaZrSe3", "space_group": "C222_1", "property": "electric field gradients and quadrupole couplings", "method": {"name": "r²SCAN+rVV10", "program": "dft", "known_error": "In our tests on 74 crystals, 83 quadrupole couplings of various elements lay typically 10% from the measured ones, and within 25% four times in five, though small ones can be far off."}, "notes": ["The gradients are for atoms at rest. Vzz is the tensor's principal value of largest size. A coupling is the size of eQVzz/h, for the isotope's tabulated quadrupole moment Q (Stone, IAEA, INDC(NDS)-0833, 2021). A site's number counts its element's sites in the structure's order."], "caution": "Some of these results are doubtful; see the notes after them.", "values": {"sites": {"Ba": {"Vzz_1e21_V_per_m2": 5.02, "asymmetry": 0.02, "Vzz_axis": "at 86° to its shortest bond (to Se)", "isotope": "137Ba", "quadrupole_coupling_size_MHz": 28.6, "highest_NQR_line_MHz": 14.3}, "Zr": {"Vzz_1e21_V_per_m2": -5.9, "asymmetry": 0.15, "isotope": "91Zr", "quadrupole_coupling_size_MHz": 25.1, "highest_NQR_line_MHz": 7.49}, "Se1": {"Vzz_1e21_V_per_m2": -3.04, "asymmetry": 0.25}, "Se2": {"Vzz_1e21_V_per_m2": 5.99, "asymmetry": 0.21}}}, "structure": {"cell": {"a": 7.167, "b": 12.399, "c": 6.363}, "sites": [["Ba", "4b", 0, 0.1689, 0.25], ["Zr", "4a", 0.5289, 0, 0], ["Se", "4b", 0, 0.6728, 0.25], ["Se", "8c", 0.2393, 0.0866, 0.7639]], "relaxed_in": "r²SCAN+rVV10", "starting_structure": "a calculated one from the Alexandria database"}, "ground_state": {"method": "r²SCAN+rVV10", "program": "dft", "energy_above_hull_meV_per_atom": 74, "magnetic_order": "none"}, "notes_on_the_results": {"notes": ["Among the atoms of Ba, Vzz lies along 2 different directions.", "At Zr, Se1 and Se2, a coarser mesh of k-points may change the gradient by up to a quarter, or by 0.04 × 10²¹ V/m² where it is small.", "The remaining notes are on the crystal's structure and ground state.", "The crystal lies 74 meV per atom above another structure of this formula, one from the Materials Project in space group Pnma.", "The ground state's bands, in r²SCAN+rVV10, touch or overlap only slightly, and that functional can close a real gap."]}, "run_times": {"this_property": ["r²SCAN+rVV10 single point with electric field gradients, 2 runs (10 atoms): 19 s (672 k-points) and 60 s (1,584 k-points) on 16 vCPUs."]}}